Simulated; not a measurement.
{"material": "amorphous Si₀.₉Zr₀.₁O₁.₂₂N₀.₅₂ on GaN", "family": "amorphous insulators on GaN and silicon carbide", "design": {"channel": "GaN", "host": "Si", "guest": "Zr", "share": 0.1, "nitrogen": 0.3}, "what": "one periodic stack of amorphous Si₀.₉Zr₀.₁O₁.₂₂N₀.₅₂ and GaN(0001), with two interfaces", "formula": "Ga120Zr5H18N146O62Si41", "method": "Quenched from the melt with the learned potential PET-MAD, and partly relaxed in r²SCAN with the channel's inner planes held. The barriers use this stack's line-up, HSE06 edges for the channel, and dielectric-dependent PBE0 edges for the vibrating glass. The channel is two mirrored halves, whose backs are capped with hydrogen and face each other across a gap.", "check_against_measurements": {"summary": "Barriers for holes were compared with 18 photoemission values from three groups, mostly of simple oxides on GaN. A change of insulator within one group's values was 0.63 eV off, against 1.03 eV for predicting no change, but among the metal oxides alone it was hardly better than predicting no change. Barriers for electrons failed the same check (1.6 eV off, no better than no change), and oxynitrides, the interface's own dipole and the other properties are unchecked.", "properties": {"barrier for holes": {"bar": "missed, with an error in a change of 0.63 eV, where 0.5 was allowed and predicting no change gives 1.03", "least_change_taken_as_resolved": "0.65 eV"}}, "failed": {"barrier for electrons": "an error in a change of 1.63 eV, against a bar of 0.50 and 1.60 for predicting no change"}}, "known_limit": "Against 12 measured cases on GaN and SiC, ten of this method's conduction edges were within about 0.8 eV, as often high as low. MgO's was about 3 eV too low, and that of an oxide of Al and Ti 1.5 eV too high. So a change in the barrier for electrons between insulators was no better than predicting none.", "caveats": ["By our own rule, a cell is partly crystallised if its cations' strongest Bragg peak is over half a perfect crystal's. Glassy ones have 0.15 to 0.4 of it, and some lie between.", "The hybrid's gaps of these glasses can miss those of real films by about 2 eV either way. Silica's is 9.9 eV against a measured 8.9 (Afanas'ev and Stesmans, 2000), and MgO's barriers on GaN are 2.3 eV for holes and 0.1 for electrons, against a measured 1.2 and 2.8 (Supardan and colleagues, 2019)."], "against_photoemission": "This very pair wasn't compared. In the check's SiO₂ on GaN, the barrier for holes is within 0.1 eV of the median of 2 series of measurements (whose values span 1.2 eV). Nitrogen moves the valence edge, and this design may miss by another amount.", "quench_ps": 13.8, "partly_crystallised": false, "strongest_bragg_peak_of_the_cations": 0.251, "barriers_ev": {"electrons": 2.809, "holes": 0.731}, "r2scan_gap_at_one_k_point_ev": 1.823, "largest_force_left_ev_angstrom": 0.069, "structure_from_learned_potential": {"lattice_angstrom": [[9.567, 5.524, 0.0], [-9.567, 5.524, 0.0], [0.0, 0.0, 47.633]], "sites_fractional": [["Ga", 0.0055, 0.5087, 0.5851], ["Ga", 0.1727, 0.8431, 0.586], ["Ga", 0.0024, 0.0095, 0.5881], ["Ga", 0.1735, 0.3391, 0.5884], ["Ga", 0.3352, 0.6706, 0.5877], ["Ga", 0.335, 0.1734, 0.5899], ["Ga", 0.5064, 0.5032, 0.5901], ["Ga", 0.6695, 0.8366, 0.5926], ["Ga", 0.503, 0.0084, 0.5868], ["Ga", 0.6812, 0.3413, 0.5903], ["Ga", 0.8386, 0.676, 0.5888], ["Ga", 0.8218, 0.1566, 0.5908], ["N", 0.1713, 0.6731, 0.5738], ["N", 0.3377, 0.0087, 0.5741], ["N", 0.1708, 0.1735, 0.5745], ["N", 0.3388, 0.5045, 0.5757], ["N", 0.5033, 0.8383, 0.5768], ["N", 0.5091, 0.3363, 0.577], ["N", 0.6694, 0.6701, 0.5763], ["N", 0.8301, 0.9987, 0.5752], ["N", 0.6692, 0.1742, 0.5747], ["N", 0.8377, 0.5084, 0.5748], ["N", 0.0037, 0.8431, 0.5748], ["N", 0.9981, 0.3325, 0.5775], ["Ga", 0.1678, 0.6678, 0.5333], ["Ga", 0.3341, 0.0018, 0.5338], ["Ga", 0.1673, 0.167, 0.5342], ["Ga", 0.3344, 0.5001, 0.5346], ["Ga", 0.5017, 0.8342, 0.5351], ["Ga", 0.5014, 0.3333, 0.5355], ["Ga", 0.6668, 0.6673, 0.5353], ["Ga", 0.832, 0.9992, 0.5348], ["Ga", 0.6676, 0.1684, 0.5342], ["Ga", 0.8324, 0.5007, 0.5341], ["Ga", 0.9998, 0.8346, 0.5342], ["Ga", 0.9992, 0.3316, 0.5351], ["N", 0.0, 0.5, 0.5211], ["N", 0.1667, 0.8333, 0.5211], ["N", 0.0, 0.0, 0.5211], ["N", 0.1667, 0.3333, 0.5211], ["N", 0.3333, 0.6667, 0.5211], ["N", 0.3333, 0.1667, 0.5211], ["N", 0.5, 0.5, 0.5211], ["N", 0.6667, 0.8333, 0.5211], ["N", 0.5, 0.0, 0.5211], ["N", 0.6667, 0.3333, 0.5211], ["N", 0.8333, 0.6667, 0.5211], ["N", 0.8333, 0.1667, 0.5211], ["Ga", 0.0, 0.5, 0.48], ["Ga", 0.1667, 0.8333, 0.48], ["Ga", 0.0, 0.0, 0.48], ["Ga", 0.1667, 0.3333, 0.48], ["Ga", 0.3333, 0.6667, 0.48], ["Ga", 0.3333, 0.1667, 0.48], ["Ga", 0.5, 0.5, 0.48], ["Ga", 0.6667, 0.8333, 0.48], ["Ga", 0.5, 0.0, 0.48], ["Ga", 0.6667, 0.3333, 0.48], ["Ga", 0.8333, 0.6667, 0.48], ["Ga", 0.8333, 0.1667, 0.48], ["N", 0.1667, 0.6667, 0.4665], ["N", 0.3333, 1.0, 0.4665], ["N", 0.1667, 0.1667, 0.4665], ["N", 0.3333, 0.5, 0.4665], ["N", 0.5, 0.8333, 0.4665], ["N", 0.5, 0.3333, 0.4665], ["N", 0.6667, 0.6667, 0.4665], ["N", 0.8333, 1.0, 0.4665], ["N", 0.6667, 0.1667, 0.4665], ["N", 0.8333, 0.5, 0.4665], ["N", 0.0, 0.8333, 0.4665], ["N", 1.0, 0.3333, 0.4665], ["Ga", 0.1667, 0.6667, 0.4255], ["Ga", 0.3333, 1.0, 0.4255], ["Ga", 0.1667, 0.1667, 0.4255], ["Ga", 0.3333, 0.5, 0.4255], ["Ga", 0.5, 0.8333, 0.4255], ["Ga", 0.5, 0.3333, 0.4255], ["Ga", 0.6667, 0.6667, 0.4255], ["Ga", 0.8333, 1.0, 0.4255], ["Ga", 0.6667, 0.1667, 0.4255], ["Ga", 0.8333, 0.5, 0.4255], ["Ga", 0.0, 0.8333, 0.4255], ["Ga", 1.0, 0.3333, 0.4255], ["N", 0.0, 0.5, 0.412], ["N", 0.1667, 0.8333, 0.412], ["N", 0.0, 0.0, 0.412], ["N", 0.1667, 0.3333, 0.412], ["N", 0.3333, 0.6667, 0.412], ["N", 0.3333, 0.1667, 0.412], ["N", 0.5, 0.5, 0.412], ["N", 0.6667, 0.8333, 0.412], ["N", 0.5, 0.0, 0.412], ["N", 0.6667, 0.3333, 0.412], ["N", 0.8333, 0.6667, 0.412], ["N", 0.8333, 0.1667, 0.412], ["Ga", 0.0, 0.5, 0.3709], ["Ga", 0.1667, 0.8333, 0.3709], ["Ga", 0.0, 0.0, 0.3709], ["Ga", 0.1667, 0.3333, 0.3709], ["Ga", 0.3333, 0.6667, 0.3709], ["Ga", 0.3333, 0.1667, 0.3709], ["Ga", 0.5, 0.5, 0.3709], ["Ga", 0.6667, 0.8333, 0.3709], ["Ga", 0.5, 0.0, 0.3709], ["Ga", 0.6667, 0.3333, 0.3709], ["Ga", 0.8333, 0.6667, 0.3709], ["Ga", 0.8333, 0.1667, 0.3709], ["N", 0.1667, 0.6667, 0.3575], ["N", 0.3333, 1.0, 0.3575], ["N", 0.1667, 0.1667, 0.3575], ["N", 0.3333, 0.5, 0.3575], ["N", 0.5, 0.8333, 0.3575], ["N", 0.5, 0.3333, 0.3575], ["N", 0.6667, 0.6667, 0.3575], ["N", 0.8333, 1.0, 0.3575], ["N", 0.6667, 0.1667, 0.3575], ["N", 0.8333, 0.5, 0.3575], ["N", 0.0, 0.8333, 0.3575], ["N", 1.0, 0.3333, 0.3575], ["H", 0.3333, 1.0, 0.3361], ["H", 0.1667, 0.1667, 0.3361], ["H", 0.3333, 0.5, 0.3361], ["H", 0.5, 0.8333, 0.3361], ["H", 0.6667, 0.6667, 0.3361], ["H", 0.6667, 0.1667, 0.3361], ["H", 0.8333, 0.5, 0.3361], ["H", 0.0, 0.8333, 0.3361], ["H", 1.0, 0.3333, 0.3361], ["Ga", 0.0068, 0.5049, 0.9969], ["Ga", 0.1765, 0.8368, 0.9953], ["Ga", 0.997, 0.0, 0.9987], ["Ga", 0.1664, 0.3331, 0.9984], ["Ga", 0.3315, 0.662, 0.006], ["Ga", 0.3236, 0.1775, 0.0015], ["Ga", 0.4997, 0.5032, 0.0032], ["Ga", 0.6651, 0.8284, 0.0065], ["Ga", 0.5027, 0.0094, 0.9973], ["Ga", 0.6694, 0.3319, 0.0025], ["Ga", 0.8424, 0.6587, 0.9963], ["Ga", 0.8345, 0.17, 0.9986], ["N", 0.1705, 0.6711, 0.0131], ["N", 0.3371, 0.0113, 0.0122], ["N", 0.1553, 0.1626, 0.016], ["N", 0.3283, 0.4959, 0.0151], ["N", 0.4982, 0.8341, 0.0119], ["N", 0.4996, 0.335, 0.0131], ["N", 0.6761, 0.6677, 0.0142], ["N", 0.8289, 0.9994, 0.0126], ["N", 0.6677, 0.1626, 0.0143], ["N", 0.8342, 0.4972, 0.0144], ["N", 0.0038, 0.8337, 0.0101], ["N", 0.9974, 0.3309, 0.0134], ["Ga", 0.1644, 0.6671, 0.0544], ["Ga", 0.3333, 0.0012, 0.0534], ["Ga", 0.1651, 0.1661, 0.0555], ["Ga", 0.3312, 0.4975, 0.0558], ["Ga", 0.4995, 0.8351, 0.0553], ["Ga", 0.5, 0.3323, 0.0548], ["Ga", 0.6696, 0.6659, 0.0553], ["Ga", 0.8356, 0.0028, 0.0547], ["Ga", 0.6673, 0.1657, 0.0546], ["Ga", 0.8342, 0.5005, 0.0545], ["Ga", 0.0008, 0.8333, 0.0525], ["Ga", 0.9996, 0.3332, 0.0539], ["N", 0.0, 0.5, 0.068], ["N", 0.1667, 0.8333, 0.068], ["N", 0.0, 0.0, 0.068], ["N", 0.1667, 0.3333, 0.068], ["N", 0.3333, 0.6667, 0.068], ["N", 0.3333, 0.1667, 0.068], ["N", 0.5, 0.5, 0.068], ["N", 0.6667, 0.8333, 0.068], ["N", 0.5, 0.0, 0.068], ["N", 0.6667, 0.3333, 0.068], ["N", 0.8333, 0.6667, 0.068], ["N", 0.8333, 0.1667, 0.068], ["Ga", 0.0, 0.5, 0.109], ["Ga", 0.1667, 0.8333, 0.109], ["Ga", 0.0, 0.0, 0.109], ["Ga", 0.1667, 0.3333, 0.109], ["Ga", 0.3333, 0.6667, 0.109], ["Ga", 0.3333, 0.1667, 0.109], ["Ga", 0.5, 0.5, 0.109], ["Ga", 0.6667, 0.8333, 0.109], ["Ga", 0.5, 0.0, 0.109], ["Ga", 0.6667, 0.3333, 0.109], ["Ga", 0.8333, 0.6667, 0.109], ["Ga", 0.8333, 0.1667, 0.109], ["N", 0.1667, 0.6667, 0.1225], ["N", 0.3333, 1.0, 0.1225], ["N", 0.1667, 0.1667, 0.1225], ["N", 0.3333, 0.5, 0.1225], ["N", 0.5, 0.8333, 0.1225], ["N", 0.5, 0.3333, 0.1225], ["N", 0.6667, 0.6667, 0.1225], ["N", 0.8333, 1.0, 0.1225], ["N", 0.6667, 0.1667, 0.1225], ["N", 0.8333, 0.5, 0.1225], ["N", 0.0, 0.8333, 0.1225], ["N", 1.0, 0.3333, 0.1225], ["Ga", 0.1667, 0.6667, 0.1636], ["Ga", 0.3333, 1.0, 0.1636], ["Ga", 0.1667, 0.1667, 0.1636], ["Ga", 0.3333, 0.5, 0.1636], ["Ga", 0.5, 0.8333, 0.1636], ["Ga", 0.5, 0.3333, 0.1636], ["Ga", 0.6667, 0.6667, 0.1636], ["Ga", 0.8333, 1.0, 0.1636], ["Ga", 0.6667, 0.1667, 0.1636], ["Ga", 0.8333, 0.5, 0.1636], ["Ga", 0.0, 0.8333, 0.1636], ["Ga", 1.0, 0.3333, 0.1636], ["N", 0.0, 0.5, 0.177], ["N", 0.1667, 0.8333, 0.177], ["N", 0.0, 0.0, 0.177], ["N", 0.1667, 0.3333, 0.177], ["N", 0.3333, 0.6667, 0.177], ["N", 0.3333, 0.1667, 0.177], ["N", 0.5, 0.5, 0.177], ["N", 0.6667, 0.8333, 0.177], ["N", 0.5, 0.0, 0.177], ["N", 0.6667, 0.3333, 0.177], ["N", 0.8333, 0.6667, 0.177], ["N", 0.8333, 0.1667, 0.177], ["Ga", 0.0, 0.5, 0.2181], ["Ga", 0.1667, 0.8333, 0.2181], ["Ga", 0.0, 0.0, 0.2181], ["Ga", 0.1667, 0.3333, 0.2181], ["Ga", 0.3333, 0.6667, 0.2181], ["Ga", 0.3333, 0.1667, 0.2181], ["Ga", 0.5, 0.5, 0.2181], ["Ga", 0.6667, 0.8333, 0.2181], ["Ga", 0.5, 0.0, 0.2181], ["Ga", 0.6667, 0.3333, 0.2181], ["Ga", 0.8333, 0.6667, 0.2181], ["Ga", 0.8333, 0.1667, 0.2181], ["N", 0.1667, 0.6667, 0.2315], ["N", 0.3333, 1.0, 0.2315], ["N", 0.1667, 0.1667, 0.2315], ["N", 0.3333, 0.5, 0.2315], ["N", 0.5, 0.8333, 0.2315], ["N", 0.5, 0.3333, 0.2315], ["N", 0.6667, 0.6667, 0.2315], ["N", 0.8333, 1.0, 0.2315], ["N", 0.6667, 0.1667, 0.2315], ["N", 0.8333, 0.5, 0.2315], ["N", 0.0, 0.8333, 0.2315], ["N", 1.0, 0.3333, 0.2315], ["H", 0.3333, 1.0, 0.2529], ["H", 0.1667, 0.1667, 0.2529], ["H", 0.3333, 0.5, 0.2529], ["H", 0.5, 0.8333, 0.2529], ["H", 0.6667, 0.6667, 0.2529], ["H", 0.6667, 0.1667, 0.2529], ["H", 0.8333, 0.5, 0.2529], ["H", 0.0, 0.8333, 0.2529], ["H", 1.0, 0.3333, 0.2529], ["Si", 0.6817, 0.1886, 0.947], ["O", 0.9796, 0.0507, 0.6244], ["O", 0.7014, 0.3209, 0.9655], ["N", 0.8425, 0.1892, 0.9538], ["Si", 0.5385, 0.7405, 0.7537], ["Si", 0.5895, 0.559, 0.9441], ["Si", 0.886, 0.9211, 0.8859], ["O", 0.4914, 0.4653, 0.6278], ["O", 0.466, 0.2582, 0.8851], ["Si", 0.0302, 0.705, 0.6365], ["O", 0.9494, 0.3419, 0.7356], ["N", 0.7199, 0.0814, 0.7241], ["N", 0.5129, 0.8697, 0.6591], ["O", 0.4698, 0.643, 0.6701], ["O", 0.1008, 0.4051, 0.8605], ["O", 0.9372, 0.2586, 0.6367], ["N", 0.312, 0.4137, 0.6979], ["Si", 0.5843, 0.336, 0.9074], ["Si", 0.6287, 0.8024, 0.6604], ["Si", 0.2526, 0.4383, 0.8707], ["O", 0.3017, 0.5282, 0.9004], ["N", 0.501, 0.8494, 0.7733], ["O", 0.9144, 0.2872, 0.8171], ["O", 0.9358, 0.8013, 0.7493], ["O", 0.8061, 0.9188, 0.8573], ["N", 0.8623, 0.8762, 0.8018], ["O", 0.5275, 0.3711, 0.7891], ["O", 0.4933, 0.5635, 0.9685], ["O", 0.7603, 0.3439, 0.6268], ["Si", 0.9151, 0.0927, 0.9378], ["N", 0.7479, 0.4853, 0.8953], ["O", 0.2765, 0.0284, 0.8428], ["O", 0.0292, 0.9205, 0.6933], ["O", 0.9547, 0.6863, 0.7951], ["Zr", 0.2583, 0.1253, 0.878], ["O", 0.0874, 0.1735, 0.6726], ["N", 0.2494, 0.6328, 0.6828], ["O", 0.5342, 0.6046, 0.7693], ["O", 0.6116, 0.5924, 0.8612], ["O", 0.3688, 0.0367, 0.7867], ["Si", 0.0747, 0.0801, 0.701], ["N", 0.5098, 0.3877, 0.7332], ["N", 0.245, 0.149, 0.714], ["N", 0.6706, 0.2411, 0.9137], ["N", 0.4805, 0.0922, 0.7183], ["Si", 0.8883, 0.1741, 0.7392], ["O", 0.0185, 0.5452, 0.6261], ["N", 0.5484, 0.0286, 0.9576], ["N", 0.9555, 0.4472, 0.9201], ["O", 0.5075, 0.7532, 0.8788], ["Si", 0.3339, 0.3241, 0.7238], ["O", 0.5396, 0.4005, 0.9335], ["O", 0.4648, 0.2672, 0.68], ["O", 0.3065, 0.3574, 0.7569], ["Si", 0.2117, 0.9344, 0.9298], ["O", 0.8437, 0.3318, 0.8662], ["N", 0.5833, 0.7654, 0.8238], ["N", 0.2591, 0.876, 0.9593], ["O", 0.7357, 0.5762, 0.7004], ["O", 0.5669, 0.6438, 0.9192], ["Si", 0.0782, 0.5853, 0.6869], ["O", 0.4603, 0.0335, 0.6275], ["O", 0.7543, 0.6296, 0.9554], ["Zr", 0.3622, 0.3333, 0.6532], ["O", 0.42, 0.7668, 0.9318], ["Si", 0.1595, 0.1707, 0.9446], ["Si", 0.589, 0.0305, 0.645], ["Si", 0.518, 0.6642, 0.8521], ["O", 0.8275, 0.7549, 0.8947], ["Si", 0.2993, 0.0047, 0.6398], ["O", 0.266, 0.2725, 0.9696], ["O", 0.662, 0.7766, 0.6291], ["O", 0.6553, 0.1429, 0.6706], ["Si", 0.8889, 0.4446, 0.7305], ["Zr", 0.928, 0.7347, 0.7102], ["N", 0.9455, 0.0779, 0.7216], ["Si", 0.3935, 0.042, 0.8215], ["Zr", 0.5054, 0.037, 0.7602], ["N", 0.6728, 0.2077, 0.7817], ["O", 0.8866, 0.1516, 0.7722], ["O", 0.8666, 0.6565, 0.8484], ["Zr", 0.9171, 0.6207, 0.9317], ["O", 0.3093, 0.6519, 0.6256], ["O", 0.3044, 0.9944, 0.674], ["N", 0.0698, 0.247, 0.9277], ["Si", 0.7952, 0.1694, 0.7971], ["Si", 0.4742, 0.4371, 0.7655], ["O", 0.1871, 0.3249, 0.6285], ["N", 0.2288, 0.0936, 0.9252], ["Si", 0.7616, 0.8981, 0.8244], ["Si", 0.9066, 0.3874, 0.6416], ["Si", 0.8185, 0.3697, 0.8973], ["O", 0.9615, 0.4319, 0.6738], ["O", 0.048, 0.0012, 0.8798], ["Si", 0.7577, 0.6194, 0.8739], ["O", 0.4288, 0.6736, 0.727], ["Si", 0.9708, 0.3904, 0.8436], ["Si", 0.0123, 0.3564, 0.9403], ["O", 0.3484, 0.9471, 0.9115], ["O", 0.8359, 0.9876, 0.9117], ["Si", 0.3678, 0.7107, 0.6555], ["N", 0.3036, 0.1512, 0.6293], ["O", 0.1041, 0.4481, 0.9671], ["N", 0.7105, 0.0167, 0.8142], ["N", 0.7473, 0.8701, 0.6847], ["Si", 0.6211, 0.3061, 0.8023], ["O", 0.6946, 0.046, 0.6205], ["O", 0.0383, 0.6948, 0.6708], ["O", 0.8859, 0.6877, 0.6263], ["Si", 0.5409, 0.881, 0.8092], ["Si", 0.8975, 0.5839, 0.8222], ["Si", 0.4448, 0.6742, 0.9084], ["N", 0.015, 0.5976, 0.7185], ["Si", 0.6674, 0.4421, 0.7207], ["Si", 0.0421, 0.1929, 0.6412], ["O", 0.7567, 0.4415, 0.8146], ["Si", 0.9123, 0.7948, 0.7824], ["O", 0.6946, 0.8346, 0.7403], ["O", 0.7827, 0.4835, 0.7476], ["O", 0.4316, 0.9161, 0.8251], ["Si", 0.3602, 0.5807, 0.6991], ["Si", 0.7661, 0.9486, 0.7146], ["N", 0.1793, 0.8456, 0.6261], ["O", 0.3619, 0.5362, 0.8465], ["Si", 0.4048, 0.903, 0.9399], ["O", 0.7316, 0.333, 0.7097], ["O", 0.979, 0.6264, 0.9704], ["O", 0.5292, 0.1984, 0.8268], ["O", 0.2472, 0.2924, 0.8721], ["O", 0.013, 0.5447, 0.8319], ["N", 0.0008, 0.0419, 0.9604], ["Si", 0.3709, 0.121, 0.6973], ["O", 0.0654, 0.8003, 0.9192], ["Si", 0.6423, 0.153, 0.7042]]}, "structure_after_r2scan": {"lattice_angstrom": [[9.567, 5.524, 0.0], [-9.567, 5.524, 0.0], [0.0, 0.0, 47.633]], "sites_fractional": [["Ga", 0.0044, 0.5068, 0.5855], ["Ga", 0.1718, 0.8413, 0.5864], ["Ga", 0.0012, 0.0081, 0.588], ["Ga", 0.1723, 0.3373, 0.5888], ["Ga", 0.3342, 0.6686, 0.588], ["Ga", 0.3335, 0.171, 0.5901], ["Ga", 0.5053, 0.5015, 0.5905], ["Ga", 0.6679, 0.8345, 0.5924], ["Ga", 0.503, 0.0072, 0.5872], ["Ga", 0.68, 0.3398, 0.5904], ["Ga", 0.8381, 0.6746, 0.589], ["Ga", 0.8204, 0.1549, 0.5911], ["N", 0.1702, 0.6714, 0.574], ["N", 0.337, 0.0067, 0.5743], ["N", 0.1699, 0.1725, 0.5746], ["N", 0.3378, 0.5027, 0.5758], ["N", 0.5018, 0.8367, 0.5768], ["N", 0.5079, 0.3347, 0.5771], ["N", 0.6689, 0.6682, 0.5764], ["N", 0.8289, 0.9975, 0.5753], ["N", 0.6684, 0.1729, 0.5747], ["N", 0.8374, 0.5071, 0.5749], ["N", 0.0032, 0.842, 0.575], ["N", 0.9974, 0.3313, 0.5777], ["Ga", 0.1677, 0.6677, 0.5336], ["Ga", 0.334, 0.0017, 0.534], ["Ga", 0.1673, 0.1671, 0.5343], ["Ga", 0.3343, 0.4999, 0.5348], ["Ga", 0.5013, 0.834, 0.5352], ["Ga", 0.5013, 0.3332, 0.5356], ["Ga", 0.6668, 0.667, 0.5353], ["Ga", 0.8319, 0.9991, 0.5348], ["Ga", 0.6674, 0.1682, 0.5343], ["Ga", 0.8324, 0.5007, 0.5342], ["Ga", 0.9997, 0.8346, 0.5344], ["Ga", 0.9992, 0.3315, 0.5352], ["N", 0.0, 0.5, 0.5211], ["N", 0.1667, 0.8333, 0.5211], ["N", 0.0, 0.0, 0.5211], ["N", 0.1667, 0.3333, 0.5211], ["N", 0.3333, 0.6667, 0.5211], ["N", 0.3333, 0.1667, 0.5211], ["N", 0.5, 0.5, 0.5211], ["N", 0.6667, 0.8333, 0.5211], ["N", 0.5, 0.0, 0.5211], ["N", 0.6667, 0.3333, 0.5211], ["N", 0.8333, 0.6667, 0.5211], ["N", 0.8333, 0.1667, 0.5211], ["Ga", 0.0, 0.5, 0.48], ["Ga", 0.1667, 0.8333, 0.48], ["Ga", 0.0, 0.0, 0.48], ["Ga", 0.1667, 0.3333, 0.48], ["Ga", 0.3333, 0.6667, 0.48], ["Ga", 0.3333, 0.1667, 0.48], ["Ga", 0.5, 0.5, 0.48], ["Ga", 0.6667, 0.8333, 0.48], ["Ga", 0.5, 0.0, 0.48], ["Ga", 0.6667, 0.3333, 0.48], ["Ga", 0.8333, 0.6667, 0.48], ["Ga", 0.8333, 0.1667, 0.48], ["N", 0.1667, 0.6667, 0.4665], ["N", 0.3333, 1.0, 0.4665], ["N", 0.1667, 0.1667, 0.4665], ["N", 0.3333, 0.5, 0.4665], ["N", 0.5, 0.8333, 0.4665], ["N", 0.5, 0.3333, 0.4665], ["N", 0.6667, 0.6667, 0.4665], ["N", 0.8333, 1.0, 0.4665], ["N", 0.6667, 0.1667, 0.4665], ["N", 0.8333, 0.5, 0.4665], ["N", 0.0, 0.8333, 0.4665], ["N", 1.0, 0.3333, 0.4665], ["Ga", 0.1667, 0.6667, 0.4255], ["Ga", 0.3333, 1.0, 0.4255], ["Ga", 0.1667, 0.1667, 0.4255], ["Ga", 0.3333, 0.5, 0.4255], ["Ga", 0.5, 0.8333, 0.4255], ["Ga", 0.5, 0.3333, 0.4255], ["Ga", 0.6667, 0.6667, 0.4255], ["Ga", 0.8333, 1.0, 0.4255], ["Ga", 0.6667, 0.1667, 0.4255], ["Ga", 0.8333, 0.5, 0.4255], ["Ga", 0.0, 0.8333, 0.4255], ["Ga", 1.0, 0.3333, 0.4255], ["N", 0.0, 0.5, 0.412], ["N", 0.1667, 0.8333, 0.412], ["N", 0.0, 0.0, 0.412], ["N", 0.1667, 0.3333, 0.412], ["N", 0.3333, 0.6667, 0.412], ["N", 0.3333, 0.1667, 0.412], ["N", 0.5, 0.5, 0.412], ["N", 0.6667, 0.8333, 0.412], ["N", 0.5, 0.0, 0.412], ["N", 0.6667, 0.3333, 0.412], ["N", 0.8333, 0.6667, 0.412], ["N", 0.8333, 0.1667, 0.412], ["Ga", 0.0, 0.5, 0.3709], ["Ga", 0.1667, 0.8333, 0.3709], ["Ga", 0.0, 0.0, 0.3709], ["Ga", 0.1667, 0.3333, 0.3709], ["Ga", 0.3333, 0.6667, 0.3709], ["Ga", 0.3333, 0.1667, 0.3709], ["Ga", 0.5, 0.5, 0.3709], ["Ga", 0.6667, 0.8333, 0.3709], ["Ga", 0.5, 0.0, 0.3709], ["Ga", 0.6667, 0.3333, 0.3709], ["Ga", 0.8333, 0.6667, 0.3709], ["Ga", 0.8333, 0.1667, 0.3709], ["N", 0.1667, 0.6667, 0.3575], ["N", 0.3333, 1.0, 0.3575], ["N", 0.1667, 0.1667, 0.3575], ["N", 0.3333, 0.5, 0.3575], ["N", 0.5, 0.8333, 0.3575], ["N", 0.5, 0.3333, 0.3575], ["N", 0.6667, 0.6667, 0.3575], ["N", 0.8333, 1.0, 0.3575], ["N", 0.6667, 0.1667, 0.3575], ["N", 0.8333, 0.5, 0.3575], ["N", 0.0, 0.8333, 0.3575], ["N", 1.0, 0.3333, 0.3575], ["H", 0.3333, 1.0, 0.3361], ["H", 0.1667, 0.1667, 0.3361], ["H", 0.3333, 0.5, 0.3361], ["H", 0.5, 0.8333, 0.3361], ["H", 0.6667, 0.6667, 0.3361], ["H", 0.6667, 0.1667, 0.3361], ["H", 0.8333, 0.5, 0.3361], ["H", 0.0, 0.8333, 0.3361], ["H", 1.0, 0.3333, 0.3361], ["Ga", 0.0043, 0.5019, 0.9975], ["Ga", 0.1755, 0.8322, 0.9955], ["Ga", 0.9974, 0.9975, 0.9988], ["Ga", 0.1646, 0.3329, 0.9976], ["Ga", 0.3304, 0.6594, 0.0052], ["Ga", 0.322, 0.1761, 0.0006], ["Ga", 0.4989, 0.5005, 0.0033], ["Ga", 0.6644, 0.8277, 0.0061], ["Ga", 0.5011, 0.0065, 0.9973], ["Ga", 0.6679, 0.3281, 0.0023], ["Ga", 0.8392, 0.6551, 0.9962], ["Ga", 0.8336, 0.1675, 0.9985], ["N", 0.1692, 0.6672, 0.0134], ["N", 0.3355, 0.0093, 0.0119], ["N", 0.1543, 0.1629, 0.0158], ["N", 0.3276, 0.4938, 0.0149], ["N", 0.4966, 0.8316, 0.0122], ["N", 0.499, 0.3323, 0.0131], ["N", 0.6743, 0.6664, 0.014], ["N", 0.8292, 0.9978, 0.0126], ["N", 0.6665, 0.1593, 0.0144], ["N", 0.8314, 0.4946, 0.0145], ["N", 0.0026, 0.8297, 0.0102], ["N", 0.9952, 0.3296, 0.0135], ["Ga", 0.1646, 0.6667, 0.0544], ["Ga", 0.3332, 0.0015, 0.0532], ["Ga", 0.165, 0.1664, 0.0552], ["Ga", 0.3309, 0.4972, 0.0556], ["Ga", 0.4991, 0.8348, 0.0551], ["Ga", 0.4998, 0.3318, 0.0546], ["Ga", 0.6695, 0.6659, 0.0551], ["Ga", 0.8355, 0.0026, 0.0545], ["Ga", 0.6672, 0.1654, 0.0546], ["Ga", 0.8337, 0.5002, 0.0544], ["Ga", 0.0006, 0.8325, 0.0524], ["Ga", 0.9993, 0.333, 0.0539], ["N", 0.0, 0.5, 0.068], ["N", 0.1667, 0.8333, 0.068], ["N", 0.0, 0.0, 0.068], ["N", 0.1667, 0.3333, 0.068], ["N", 0.3333, 0.6667, 0.068], ["N", 0.3333, 0.1667, 0.068], ["N", 0.5, 0.5, 0.068], ["N", 0.6667, 0.8333, 0.068], ["N", 0.5, 0.0, 0.068], ["N", 0.6667, 0.3333, 0.068], ["N", 0.8333, 0.6667, 0.068], ["N", 0.8333, 0.1667, 0.068], ["Ga", 0.0, 0.5, 0.109], ["Ga", 0.1667, 0.8333, 0.109], ["Ga", 0.0, 0.0, 0.109], ["Ga", 0.1667, 0.3333, 0.109], ["Ga", 0.3333, 0.6667, 0.109], ["Ga", 0.3333, 0.1667, 0.109], ["Ga", 0.5, 0.5, 0.109], ["Ga", 0.6667, 0.8333, 0.109], ["Ga", 0.5, 0.0, 0.109], ["Ga", 0.6667, 0.3333, 0.109], ["Ga", 0.8333, 0.6667, 0.109], ["Ga", 0.8333, 0.1667, 0.109], ["N", 0.1667, 0.6667, 0.1225], ["N", 0.3333, 1.0, 0.1225], ["N", 0.1667, 0.1667, 0.1225], ["N", 0.3333, 0.5, 0.1225], ["N", 0.5, 0.8333, 0.1225], ["N", 0.5, 0.3333, 0.1225], ["N", 0.6667, 0.6667, 0.1225], ["N", 0.8333, 1.0, 0.1225], ["N", 0.6667, 0.1667, 0.1225], ["N", 0.8333, 0.5, 0.1225], ["N", 0.0, 0.8333, 0.1225], ["N", 1.0, 0.3333, 0.1225], ["Ga", 0.1667, 0.6667, 0.1636], ["Ga", 0.3333, 1.0, 0.1636], ["Ga", 0.1667, 0.1667, 0.1636], ["Ga", 0.3333, 0.5, 0.1636], ["Ga", 0.5, 0.8333, 0.1636], ["Ga", 0.5, 0.3333, 0.1636], ["Ga", 0.6667, 0.6667, 0.1636], ["Ga", 0.8333, 1.0, 0.1636], ["Ga", 0.6667, 0.1667, 0.1636], ["Ga", 0.8333, 0.5, 0.1636], ["Ga", 0.0, 0.8333, 0.1636], ["Ga", 1.0, 0.3333, 0.1636], ["N", 0.0, 0.5, 0.177], ["N", 0.1667, 0.8333, 0.177], ["N", 0.0, 0.0, 0.177], ["N", 0.1667, 0.3333, 0.177], ["N", 0.3333, 0.6667, 0.177], ["N", 0.3333, 0.1667, 0.177], ["N", 0.5, 0.5, 0.177], ["N", 0.6667, 0.8333, 0.177], ["N", 0.5, 0.0, 0.177], ["N", 0.6667, 0.3333, 0.177], ["N", 0.8333, 0.6667, 0.177], ["N", 0.8333, 0.1667, 0.177], ["Ga", 0.0, 0.5, 0.2181], ["Ga", 0.1667, 0.8333, 0.2181], ["Ga", 0.0, 0.0, 0.2181], ["Ga", 0.1667, 0.3333, 0.2181], ["Ga", 0.3333, 0.6667, 0.2181], ["Ga", 0.3333, 0.1667, 0.2181], ["Ga", 0.5, 0.5, 0.2181], ["Ga", 0.6667, 0.8333, 0.2181], ["Ga", 0.5, 0.0, 0.2181], ["Ga", 0.6667, 0.3333, 0.2181], ["Ga", 0.8333, 0.6667, 0.2181], ["Ga", 0.8333, 0.1667, 0.2181], ["N", 0.1667, 0.6667, 0.2315], ["N", 0.3333, 1.0, 0.2315], ["N", 0.1667, 0.1667, 0.2315], ["N", 0.3333, 0.5, 0.2315], ["N", 0.5, 0.8333, 0.2315], ["N", 0.5, 0.3333, 0.2315], ["N", 0.6667, 0.6667, 0.2315], ["N", 0.8333, 1.0, 0.2315], ["N", 0.6667, 0.1667, 0.2315], ["N", 0.8333, 0.5, 0.2315], ["N", 0.0, 0.8333, 0.2315], ["N", 1.0, 0.3333, 0.2315], ["H", 0.3333, 1.0, 0.2529], ["H", 0.1667, 0.1667, 0.2529], ["H", 0.3333, 0.5, 0.2529], ["H", 0.5, 0.8333, 0.2529], ["H", 0.6667, 0.6667, 0.2529], ["H", 0.6667, 0.1667, 0.2529], ["H", 0.8333, 0.5, 0.2529], ["H", 0.0, 0.8333, 0.2529], ["H", 1.0, 0.3333, 0.2529], ["Si", 0.6827, 0.1794, 0.9471], ["O", 0.978, 0.0479, 0.6243], ["O", 0.7024, 0.3114, 0.9658], ["N", 0.8442, 0.181, 0.9542], ["Si", 0.5402, 0.7342, 0.7534], ["Si", 0.5878, 0.5472, 0.944], ["Si", 0.8845, 0.9099, 0.8868], ["O", 0.4868, 0.461, 0.6281], ["O", 0.4656, 0.2458, 0.8852], ["Si", 0.0285, 0.7017, 0.6372], ["O", 0.9476, 0.3355, 0.7367], ["N", 0.7177, 0.0765, 0.7244], ["N", 0.5075, 0.865, 0.6585], ["O", 0.47, 0.6409, 0.6704], ["O", 0.1002, 0.3928, 0.8611], ["O", 0.9349, 0.2548, 0.6371], ["N", 0.3117, 0.4086, 0.698], ["Si", 0.5843, 0.3244, 0.9074], ["Si", 0.625, 0.7998, 0.6601], ["Si", 0.2531, 0.4274, 0.8707], ["O", 0.3019, 0.5165, 0.9006], ["N", 0.5052, 0.8439, 0.7733], ["O", 0.9163, 0.2799, 0.8171], ["O", 0.9437, 0.7985, 0.751], ["O", 0.803, 0.9068, 0.8586], ["N", 0.8673, 0.8695, 0.8036], ["O", 0.528, 0.3629, 0.7892], ["O", 0.4897, 0.551, 0.968], ["O", 0.7579, 0.3407, 0.627], ["Si", 0.9164, 0.0837, 0.9381], ["N", 0.7476, 0.4741, 0.8955], ["O", 0.2748, 0.0148, 0.8432], ["O", 0.0267, 0.9137, 0.6942], ["O", 0.9546, 0.6755, 0.7962], ["Zr", 0.2578, 0.1138, 0.8781], ["O", 0.0864, 0.1668, 0.6727], ["N", 0.2469, 0.6254, 0.6828], ["O", 0.538, 0.5994, 0.7691], ["O", 0.6108, 0.582, 0.8619], ["O", 0.3687, 0.0276, 0.7871], ["Si", 0.0725, 0.074, 0.7014], ["N", 0.5097, 0.3821, 0.7333], ["N", 0.2432, 0.1443, 0.7144], ["N", 0.6714, 0.2309, 0.9139], ["N", 0.4783, 0.0866, 0.7186], ["Si", 0.8859, 0.1672, 0.7398], ["O", 0.0159, 0.5416, 0.6265], ["N", 0.5488, 0.0198, 0.9579], ["N", 0.9566, 0.4375, 0.9204], ["O", 0.5055, 0.7423, 0.8789], ["Si", 0.3334, 0.3198, 0.7241], ["O", 0.5391, 0.3891, 0.9334], ["O", 0.4622, 0.2617, 0.6802], ["O", 0.308, 0.3536, 0.7572], ["Si", 0.2135, 0.9228, 0.9299], ["O", 0.8437, 0.3196, 0.8667], ["N", 0.5844, 0.7561, 0.8241], ["N", 0.2604, 0.8652, 0.9597], ["O", 0.7385, 0.5751, 0.7015], ["O", 0.5676, 0.6337, 0.9191], ["Si", 0.0762, 0.5795, 0.6872], ["O", 0.4578, 0.032, 0.6278], ["O", 0.7522, 0.6186, 0.9558], ["Zr", 0.3594, 0.3284, 0.6536], ["O", 0.4211, 0.7553, 0.9323], ["Si", 0.1612, 0.1595, 0.9443], ["Si", 0.5854, 0.027, 0.6453], ["Si", 0.5176, 0.6537, 0.8522], ["O", 0.8278, 0.7438, 0.8957], ["Si", 0.297, 0.0016, 0.6402], ["O", 0.2681, 0.2616, 0.9691], ["O", 0.6552, 0.7712, 0.6287], ["O", 0.6528, 0.1384, 0.671], ["Si", 0.8886, 0.4386, 0.7313], ["Zr", 0.9308, 0.7298, 0.7119], ["N", 0.9432, 0.0733, 0.7215], ["Si", 0.3936, 0.0321, 0.8218], ["Zr", 0.504, 0.0283, 0.7603], ["N", 0.6715, 0.1985, 0.7824], ["O", 0.8834, 0.141, 0.7725], ["O", 0.8671, 0.6476, 0.8492], ["Zr", 0.9176, 0.6119, 0.9316], ["O", 0.3058, 0.6442, 0.6258], ["O", 0.3015, 0.9898, 0.6743], ["N", 0.0706, 0.2361, 0.9278], ["Si", 0.7945, 0.1603, 0.7977], ["Si", 0.4755, 0.4312, 0.7658], ["O", 0.1844, 0.3208, 0.6288], ["N", 0.2309, 0.082, 0.9253], ["Si", 0.7627, 0.8897, 0.8254], ["Si", 0.9035, 0.3835, 0.6419], ["Si", 0.8195, 0.3593, 0.8976], ["O", 0.9567, 0.4271, 0.6742], ["O", 0.0468, 0.9913, 0.881], ["Si", 0.7571, 0.6092, 0.8745], ["O", 0.4272, 0.6682, 0.7272], ["Si", 0.9711, 0.3797, 0.8441], ["Si", 0.0159, 0.3478, 0.9402], ["O", 0.3499, 0.9346, 0.9119], ["O", 0.8337, 0.9763, 0.9126], ["Si", 0.3646, 0.7049, 0.6556], ["N", 0.3003, 0.1471, 0.6293], ["O", 0.1095, 0.4375, 0.9671], ["N", 0.7123, 0.0082, 0.815], ["N", 0.7474, 0.8754, 0.6832], ["Si", 0.6199, 0.297, 0.8028], ["O", 0.6903, 0.0435, 0.6204], ["O", 0.037, 0.6899, 0.6713], ["O", 0.8852, 0.6852, 0.6265], ["Si", 0.5434, 0.8726, 0.8095], ["Si", 0.8968, 0.5732, 0.8233], ["Si", 0.4448, 0.6632, 0.9085], ["N", 0.0157, 0.5905, 0.719], ["Si", 0.6685, 0.4393, 0.7214], ["Si", 0.0397, 0.1884, 0.6416], ["O", 0.7554, 0.4313, 0.8157], ["Si", 0.9169, 0.7888, 0.784], ["O", 0.6943, 0.8259, 0.739], ["O", 0.7842, 0.4801, 0.7482], ["O", 0.4342, 0.9085, 0.8252], ["Si", 0.3595, 0.5757, 0.6993], ["Si", 0.7644, 0.9449, 0.714], ["N", 0.1782, 0.8418, 0.6266], ["O", 0.3614, 0.5254, 0.8465], ["Si", 0.4062, 0.8921, 0.9402], ["O", 0.7305, 0.3283, 0.7104], ["O", 0.9802, 0.617, 0.97], ["O", 0.5259, 0.1902, 0.8274], ["O", 0.2481, 0.2815, 0.8722], ["O", 0.013, 0.5351, 0.8331], ["N", 0.0021, 0.0308, 0.9603], ["Si", 0.3687, 0.1164, 0.6977], ["O", 0.0678, 0.7894, 0.9191], ["Si", 0.64, 0.148, 0.7047]]}, "definitions": "The barrier for holes is the channel's valence edge less the insulator's, and that for electrons is the insulator's conduction edge less the channel's. By our own rule, the glass's valence edge passes over one filled level for every 20 anions, which in oxides usually puts it 0.2 to 0.7 eV under the highest, and with nitrogen can put it further. Its conduction edge passes over up to as many empty levels that are spread over fewer than ten atoms.", "run_times": ["r²SCAN and HSE06 on the channel's crystal (4 atoms): 11 s on 16 vCPUs (Intel Xeon).", "melt, quench and vibrations of the glass with PET-MAD, 6 runs (115 atoms): 2,120 to 2,953 s each on 4 vCPUs (AMD EPYC).", "r²SCAN relaxation of the glass in the DFT code, 5 runs (115 atoms): 186 to 619 s each on 16 vCPUs (Intel Xeon).", "levels of the glass in the DFT code, once with HSE06 and twice with dielectric-dependent PBE0, 5 runs (115 atoms): 243 to 343 s each on 16 vCPUs (Intel Xeon).", "r²SCAN relaxation of the glass in the DFT code, with no result: 742 s on 16 vCPUs (Intel Xeon).", "melt and quench of the insulator on the channel with PET-MAD, 10 runs (302 atoms): 1,487 to 3,063 s each on 16 vCPUs (AMD EPYC).", "r²SCAN relaxation of the stack in the DFT code, 10 runs (392 atoms): 412 to 1,457 s each on 16 vCPUs (Intel Xeon)."]}